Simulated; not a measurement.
{"material": "amorphous Si₈₅B₁₅ at 2.456 g/cm³", "nominal_atomic_percent": {"B": 15.0, "Si": 85.0}, "how_its_cells_were_made": "Learned potentials (NEPs) cooled 6 melts of about 100 atoms (starting temperature 2300 to 2600 K) at 5.1 to 360 K/ps, at the stated density. Of several coolings of each, the amorphous one of lowest energy was annealed by the learned potential PET-MAD. The amorphous ones were 6 from NEP89. VASP, in r²SCAN+rVV10 without spin, then relaxed each glass's atoms at 0 K. Springs hindered gas molecules from forming while it was hot. The density is an input. So fast a quench leaves far more dangling bonds than a real film has, and the composition may really crystallise or unmix.", "cell": "Number 3 of 6. One cell's values scatter about the glass's.", "atoms_in_the_cell": {"B": 16, "Si": 88}, "structure": {"method": "A learned potential's quench, last relaxed in r²SCAN+rVV10 by our DFT code.", "cubic_cell_side_angstrom": 12.137, "positions_angstrom": {"B": [[5.05, 6.89, 1.2], [11.65, 1.96, 1.43], [6.35, 7.89, 2.03], [6.63, 6.06, 7.06], [6.73, 7.0, 0.7], [4.61, 9.5, 0.14], [5.34, 8.59, 11.09], [3.64, 4.54, 7.36], [8.24, 3.9, 8.54], [4.12, 7.83, 0.01], [3.63, 4.54, 5.59], [9.6, 11.22, 4.66], [4.69, 8.58, 1.66], [5.54, 6.97, 11.64], [7.74, 4.73, 7.16], [10.57, 0.7, 1.49]], "Si": [[7.0, 11.35, 2.15], [7.12, 7.66, 8.18], [1.25, 11.85, 4.47], [2.53, 7.49, 10.9], [4.35, 8.58, 5.49], [10.56, 7.37, 9.1], [8.46, 6.23, 0.18], [1.51, 8.54, 2.6], [5.24, 0.92, 11.43], [11.29, 11.01, 3.63], [9.95, 2.99, 4.14], [1.62, 4.54, 8.06], [3.57, 4.18, 11.23], [7.1, 0.78, 10.12], [4.95, 5.4, 4.17], [10.64, 3.57, 1.94], [11.11, 10.96, 1.29], [3.13, 1.51, 7.1], [1.64, 1.95, 4.1], [7.27, 1.14, 6.36], [4.67, 2.85, 8.25], [1.1, 10.14, 0.9], [10.48, 1.51, 10.31], [5.89, 2.04, 4.71], [10.09, 3.15, 8.63], [11.84, 8.82, 3.99], [7.52, 8.12, 3.73], [11.25, 9.23, 10.39], [7.73, 4.67, 10.31], [1.1, 10.95, 6.61], [6.84, 4.05, 3.89], [3.73, 2.16, 10.22], [2.51, 7.56, 6.42], [3.91, 11.26, 11.79], [9.87, 7.49, 3.59], [6.12, 7.07, 5.32], [5.51, 5.31, 10.6], [7.96, 9.83, 7.58], [2.46, 11.97, 1.31], [7.79, 10.44, 4.14], [10.15, 9.14, 0.29], [1.31, 9.44, 10.83], [2.43, 11.27, 10.0], [5.26, 8.77, 9.06], [7.26, 2.97, 1.87], [5.55, 4.39, 6.35], [5.19, 2.09, 1.3], [0.01, 2.24, 11.66], [9.27, 0.97, 5.14], [8.44, 7.17, 10.07], [8.15, 9.26, 11.27], [1.5, 1.94, 1.8], [8.62, 1.67, 11.6], [8.56, 0.91, 1.69], [8.74, 3.87, 0.37], [6.99, 2.31, 8.35], [3.88, 5.54, 2.13], [1.15, 2.22, 8.14], [12.11, 4.56, 11.52], [10.52, 11.38, 9.66], [6.53, 9.48, 0.74], [1.57, 1.29, 10.23], [12.02, 2.98, 5.17], [3.3, 11.39, 3.37], [8.22, 10.91, 9.63], [0.58, 8.73, 6.17], [11.97, 5.47, 1.52], [5.25, 0.52, 3.03], [11.31, 5.12, 9.42], [11.19, 1.84, 7.03], [10.33, 7.08, 1.34], [10.29, 6.15, 5.47], [3.32, 7.5, 8.66], [8.62, 4.49, 5.37], [2.09, 5.74, 5.04], [10.62, 8.02, 6.86], [3.68, 9.15, 3.29], [3.61, 2.57, 5.1], [4.8, 10.14, 7.15], [6.64, 11.07, 6.14], [3.31, 3.46, 1.28], [1.75, 6.25, 2.71], [3.04, 11.43, 7.76], [11.27, 11.67, 7.52], [1.77, 5.37, 10.34], [4.99, 5.87, 8.39], [9.87, 10.22, 6.39], [0.19, 5.04, 6.14]]}}, "density": {"method": "It's an input.", "g_per_cm3": 2.46}, "pressure": {"method": "The static pressure at that density, in r²SCAN+rVV10 by our DFT code.", "known_error": "It was within 1.5 GPa of VASP's in 19 films. It depends on the quench, and isn't a prediction of a deposited film's stress.", "gpa": 3.3}, "thermal_conductivity": {"method": "Calculated by the harmonic theory of Allen and Feldman, in r²SCAN+rVV10 without spin, by our plane-wave PAW DFT code. That relaxed the cell's atoms again at its volume, to 0.003 eV/Å, and found its force constants by perturbation theory, at 500 eV and the k-point (¼, ¼, ¼). They were interpolated to 4×4×4 wavevectors. The long-ranged forces of the Born charges are left out in this cell, where the filled and empty levels at that k-point, which may be a defect's, lie within 0.5 eV, and the levels there are smeared by 0.05 eV. A mode's diffusivity sums its couplings to the others by the heat flux, and we gave that sum's delta function a Gaussian's standard deviation of 1.2 meV, which is four spacings of the lower half of the modes. The modes have Bose–Einstein statistics, and the structure is frozen at every temperature. Anharmonicity, the long free paths of sound waves, any electrons' heat and a film's interfaces are left out.", "known_error": "It failed its check, and can read far too low. For 17 films of silicon nitride, silicon and carbon at room temperature, it gave a median 0.7 of the measured value, and 0.4 to 1.0 for eight in ten. It told them apart no better than one constant does. Hydrogenated silicon came out at a third of the measured value, and a bulk diamond-like carbon at under a tenth. Three carbon films read 0.8 to 1.5 at room temperature, and 0.4 to 0.9 at 100 K.", "cautions": ["Some of these results are doubtful; see the notes after them."], "at_300_k_w_per_m_k": 0.781, "along_x_y_and_z_at_300_k_w_per_m_k": [0.793, 0.803, 0.747], "by_temperature_w_per_m_k": {"100 K": 0.452, "150 K": 0.604, "200 K": 0.694, "250 K": 0.748, "300 K": 0.781, "400 K": 0.819, "500 K": 0.838, "600 K": 0.849}, "notes_on_the_results": {"cautions": ["In this cell, halving or doubling the Gaussian changes the value at 100 K by 15%."]}}, "run_times": ["r²SCAN+rVV10 relaxation, perturbation theory and Allen–Feldman sums in our DFT code (104 atoms): 667 s on 16 vCPUs (AMD EPYC)."]}